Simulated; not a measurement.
{"formula": "LaYS2F2", "space_group": "P4mm", "property": "Seebeck coefficient against doping and temperature", "of": {"carriers": "electrons"}, "method": {"name": "Boltzmann equation at a constant relaxation time, on HSE06's bands with spin–orbit coupling, as our own script fitted them to its levels and r²SCAN's", "program": "The DFT code and BoltzTraP2 26.3.1", "known_error": "In our only tests with gaps over 1 eV in r²SCAN, on three oxides and TiCoSb, whose gaps reach 2.2 eV, it fell short of all 14 measured coefficients, typically by a third."}, "notes": ["BoltzTraP2 interpolated the bands from 139 k-points that symmetry leaves distinct, and misses further points near the edges by about 2 meV.", "Each mass is that of one parabolic band with as many electrons and the same conductivity or Seebeck coefficient.", "The values without an axis are for grains of all orientations side by side.", "While one sign of carrier conducts, the coefficient depends on how the relaxation time changes with energy, and not on its length. The second set of values has scattering in proportion to the density of states, which in doped crystals missed measurements by more, nearly always falling short, and sometimes had the wrong sign.", "The highest power factor is sought among the dopings of 10¹⁷ to 10²¹ per cm³ that give the coefficient the carriers' own sign, and leave the Fermi level within 0.5 eV of the gap.", "Doping only moves the Fermi level in the static crystal's bands, which is crude at 10²¹ per cm³. Phonon drag and polarons are left out, and whether the crystal can be so doped or so heated isn't calculated.", "The remaining notes are on the crystal's structure and ground state.", "The gap in r²SCAN is typically 20 to 30% too narrow, by our tests."], "caution": "Some of these results are doubtful; see the notes after them.", "values": {"net_doping_per_cm3": [1e+18, 1e+19, 1e+20, 1e+21], "seebeck_coefficient_microvolt_per_K": {"300 K": [-393, -203, -63, null], "600 K": [-483, -288, -117, null], "900 K": [-537, -340, -157, null]}, "seebeck_coefficient_with_scattering_by_density_of_states_microvolt_per_K": {"300 K": [-344, -161, -41, null], "600 K": [-435, -242, -82, null], "900 K": [-487, -292, -116, null]}, "seebeck_coefficient_by_axis_microvolt_per_K": {"a": {"300 K": [-393, -203, -64, null], "600 K": [-484, -288, -117, null], "900 K": [-537, -341, -159, null]}, "c": {"300 K": [-393, -203, -63, null], "600 K": [-482, -287, -114, null], "900 K": [-532, -335, -150, null]}}, "conductivity_over_relaxation_time_1e18_per_ohm_m_s": {"300 K": [0.068, 0.68, 6.6, null], "600 K": [0.067, 0.67, 6.5, null], "900 K": [0.066, 0.65, 6.4, null]}, "conductivity_over_relaxation_time_by_axis_1e18_per_ohm_m_s": {"a": {"300 K": [0.088, 0.88, 8.5, null], "600 K": [0.086, 0.86, 8.4, null], "900 K": [0.085, 0.85, 8.3, null]}, "c": {"300 K": [0.029, 0.29, 2.7, null], "600 K": [0.028, 0.28, 2.7, null], "900 K": [0.027, 0.27, 2.6, null]}}, "fermi_level_above_the_conduction_band_bottom_eV": {"300 K": [-0.05, 0.02, 0.16, null], "600 K": [-0.16, -0.03, 0.15, null], "900 K": [-0.29, -0.1, 0.13, null]}, "conductivity_mass_in_electron_masses": {"300 K": [0.41, 0.41, 0.43, null], "600 K": [0.42, 0.42, 0.43, null], "900 K": [0.43, 0.43, 0.44, null]}, "seebeck_mass_in_electron_masses": {"300 K": [0.46, 0.46, 0.47, null], "600 K": [0.46, 0.46, 0.47, null], "900 K": [0.47, 0.47, 0.47, null]}, "highest_power_factor_over_relaxation_time_1e10_W_per_m_K2_s": {"300 K": 3.2, "600 K": 8.9, "900 K": 16}, "doping_at_that_power_factor_per_cm3": {"300 K": 3e+19, "600 K": 8e+19, "900 K": 1e+20}, "seebeck_coefficient_at_that_power_factor_microvolt_per_K": {"300 K": -134, "600 K": -131, "900 K": -134}, "gap_of_these_bands_eV": 2.2}, "structure": {"cell": {"a": 3.919, "c": 6.918}, "sites": [["La", "1a", 0, 0, 0], ["Y", "1b", 0.5, 0.5, 0.4581], ["S", "1a", 0, 0, 0.5713], ["S", "1b", 0.5, 0.5, 0.8659], ["F", "2c", 0.5, 0, 0.2359]], "relaxed_in": "r²SCAN", "starting_structure": "a calculated one from the Open Quantum Materials Database"}, "ground_state": {"method": "r²SCAN", "program": "dft", "energy_above_hull_meV_per_atom": 32, "magnetic_order": "none"}, "notes_on_the_results": {"notes": ["The bands are r²SCAN's, corrected by a fit to HSE06's own levels at 59 k-points. Near the edges the fit misses a point that is left out of it by about 8 meV, on average.", "The bands have a gap of 2.20 eV, against a gap of 1.73 eV in r²SCAN with spin–orbit coupling. HSE06 places f bands only roughly, so these results would be unreliable if the narrow f bands of La lay near a band edge, which this calculation doesn't tell.", "Within 0.3 eV of their bottom, the conduction bands have minima at Γ (one valley). Near the valence band's top the fit misses one of HSE06's own levels by 26 meV.", "A null Seebeck coefficient at one doping is where the Fermi level would lie over 0.5 eV beyond the gap, which wasn't calculated."]}, "run_times": {"this_property": ["r²SCAN+SOC single point with band energies, 2 runs (6 atoms, 96 k-points): 12 s (bands at 86 k-points) and 18 s (bands at 50 k-points) on 16 vCPUs (Intel Xeon).", "r²SCAN+SOC single point with band energies, 4 runs (6 atoms, 96 k-points): from 13 s (bands at 12 k-points) to 32 s (bands at 43 k-points) on 4 vCPUs (Intel Xeon), summing to 86 s.", "Gaussian-process model of a hybrid's correction to the bands, 3 runs: 1 to 2 s each on 4 vCPUs (AMD EPYC), summing to 5 s.", "HSE06+SOC single point with band energies, 2 runs (6 atoms, 75 k-points, light settings): 75 s (bands at 20 k-points) and 2.0 min (bands at 27 k-points) on 16 vCPUs (Intel Xeon).", "BoltzTraP2, band interpolation and Boltzmann transport (6 atoms, 10 bands, 139 irreducible k-points): 7 s on 4 vCPUs (AMD EPYC).", "BoltzTraP2, band interpolation and search for valleys (6 atoms, 10 bands, 139 irreducible k-points): 4 s on 4 vCPUs (AMD EPYC).", "Together these used 66 vCPU-minutes."]}}